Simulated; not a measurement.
{"formula": "Ca2MgRhO6", "space_group": "P2_1/c", "property": "Bader charges", "method": {"name": "r²SCAN, with Bader's analysis of the density", "program": "our DFT code", "known_error": "In our tests on over 100 crystals, our DFT code's and VASP's mean charges of an element differed by 0.01 e in the median, and by about 0.3 e at most, in perchlorates, where our DFT code's match a calculation with all the electrons."}, "notes": ["A Bader charge is not an oxidation state: in a salt it's usually smaller, and in an alloy it also counts how the atoms share the space.", "Our own script averages the atoms' charges, and gives any maximum of the density on a bond between two like atoms of a non-metal or metalloid to those atoms.", "The remaining notes are on the crystal's structure and ground state.", "r²SCAN can choose the wrong magnetic order, or give one to a crystal that really has none."], "caution": "The crystal's structure or ground state is in some doubt; see the notes after the results.", "structure": {"cell": {"a": 5.367, "b": 5.535, "c": 9.337, "beta": 124.97}, "sites": [["Ca", "4e", 0.2618, 0.0562, 0.7487], ["Mg", "2a", 0, 0, 0], ["Rh", "2d", 0.5, 0, 0.5], ["O", "4e", 0.1692, 0.0252, 0.258], ["O", "4e", 0.2551, 0.6958, 0.0445], ["O", "4e", 0.3562, 0.2135, 0.0484]], "relaxed_in": "r²SCAN", "starting_structure": "a calculated one from the Alexandria database"}, "values": {"mean_charges_e": {"Ca": 1.61, "Mg": 1.76, "Rh": 2.0, "O": -1.16}, "mean_basin_volumes_Å3": {"Ca": 11.3, "Mg": 4.4, "Rh": 9.4, "O": 12.9}}, "ground_state": {"method": "r²SCAN", "program": "our DFT code", "energy_above_hull_meV_per_atom": 23, "magnetic_order": "antiferromagnetic"}, "notes_on_the_results": {"notes": ["The remaining notes are on the crystal's structure and ground state.", "Without a U, the gap in r²SCAN of a compound with moments on an open d shell can be several times too narrow.", "The ground state leaves out spin–orbit coupling, which is strong on Rh, and can change or remove the moments, and with them the order and any gap."]}, "run_times": {"this_property": ["Our DFT code, r²SCAN single point with Bader charges (40 atoms, 96 k-points, spin-polarised): 94 s on 16 vCPUs (AMD EPYC)."]}}